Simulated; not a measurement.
{"formula": "GdMg", "space_group": "P4/mmm", "property": "relaxed structure and formation energy", "method": {"name": "r²SCAN", "program": "dft", "known_error": "On alloys and other crystals with few anions or none in our tests, it missed measured formation enthalpies by 0.05 eV per atom and volumes by 1.5% on average. Its competing phases and elements may have used one too. Put on one zero, their energies agreed within 0.13 meV per atom in nine of ten, but about one magnetic run in fifty ended in another state."}, "notes": ["A learned potential took the relaxation's first steps, and DFT finished it. No distortion of lower symmetry was looked for, except any that an order of spins or orbitals brings, so the crystal may be unstable against one.", "The hull is built from a list of measured and predicted phases of these elements, in the same method. Most of those were relaxed by a learned potential and then loosely by DFT, which in a few left the potential's cell as it was.", "The states at the Fermi level are averaged over about 0.1 eV.", "The formation energy is relative to ferromagnetic hcp Gd and hcp Mg.", "r²SCAN can choose the wrong magnetic order in a metal."], "caution": "Some of these results are doubtful; see the notes after them.", "values": {"formation_energy_eV_per_atom": -0.096, "energy_above_hull_meV_per_atom": 0, "cohesive_energy_eV_per_atom": 2.96, "band_gap_eV": 0.0, "states_at_fermi_level_per_eV_per_atom": 0.72, "unenhanced_sommerfeld_coefficient_mJ_per_K2_per_mol_of_atoms": 1.7, "density_g_per_cm3": 5.33, "volume_Å3_per_atom": 28.26, "magnetic_order": "antiferromagnetic", "kind_of_order_is_decided_in_this_method": true, "net_moment_μB_per_formula_unit": 0.0, "dimensions_of_bonding": 3, "is_polar": false, "nearest_neighbours_Å": {"Gd–Mg": 3.33}, "neighbours": {"Gd": "8 Mg at 3.33 Å and 2 Gd at 3.62 Å", "Mg": "8 Gd at 3.33 Å and 2 Mg at 3.62 Å"}, "lowest_mixture_of_other_formulas": [{"formula": "Gd4Mg3", "space_group": "I4/mmm", "share_of_atoms": 0.7, "formation_energy_eV_per_atom": -0.079, "structure_is_by_analogy": true}, {"formula": "GdMg2", "space_group": "Fd-3m", "share_of_atoms": 0.3, "formation_energy_eV_per_atom": -0.111, "structure_is_from": "the Materials Project"}], "energy_above_that_mixture_meV_per_atom": -7}, "measured": ["Measured at an unlisted temperature, in space group Pm-3m: a = 3.824 Å (Transactions of the Metallurgical Society of AIME 230, 568, 1964; COD 1522527). The relaxed volume is 1.1% larger. The relaxed crystal is less symmetric than the measured one: its cell's shape differs by strains of up to 5.8%.", "The measured net moment is about 5 μB per formula unit, the net moment of a canted state, at a low temperature, by magnetisation measurements (Petit et al., arXiv:1508.04297, 2015).", "The measured Curie temperature is about 110 K (quoted by Petit et al., arXiv:1508.04297, 2015).", "A measured moment includes the orbital part, which a calculation without spin–orbit coupling leaves out.", "Measured on GdMg (CsCl type, Pm-3m): density 5.442 g/cm³ (powder, 302 K, X-ray diffraction).", "Measured on GdMg (Pm-3m): net moment 2.5 μB/atom (roughly, the net moment of a canted state, at a low temperature, by magnetisation measurements).", "Measured on GdMg (Pm-3m): volume 27.96 Å³/atom (diffraction)."], "structure": {"cell": {"a": 3.95, "c": 3.622}, "sites": [["Gd", "1a", 0, 0, 0], ["Mg", "1d", 0.5, 0.5, 0.5]], "relaxed_in": "r²SCAN", "before_relaxation": {"source": "a measured one from the Crystallography Open Database", "space_group": "Pm-3m", "cell": {"a": 3.824}, "sites": [["Gd", "1a", 0, 0, 0], ["Mg", "1b", 0.5, 0.5, 0.5]]}}, "notes_on_the_results": {"notes": ["The crystal's relaxation began in space group Pm-3m with 2 atoms in the primitive cell, and didn't keep that symmetry.", "Learned potentials relaxed some other structures of this formula and put them higher, and DFT didn't calculate them, so one may still be lower.", "Against the structure on which the magnetic orders were first compared, the lowest one's relaxation strains the crystal by up to 5.7%."]}, "run_times": {"relaxation_and_ground_state": ["r²SCAN single point, 8 runs (spin-polarised): from 4 s (2 atoms, 256 k-points) to 11 s (4 atoms, 686 k-points, light settings) on 4 vCPUs (AMD EPYC), summing to 58 s.", "r²SCAN single point, 2 runs (8 atoms, spin-polarised): 10 s (432 k-points, light settings) and 19 s (864 k-points) on 16 vCPUs (AMD EPYC).", "r²SCAN relaxation, 3 runs (spin-polarised): from 8 s (2 atoms, 13×13×13 k-mesh, 4 steps) to 14 s (4 atoms, 320 k-points, 5 steps) on 4 vCPUs (AMD EPYC), summing to 33 s.", "r²SCAN relaxation, 2 runs (spin-polarised): 14 s (4 atoms, 1,728 k-points, 5 steps) and 18 s (8 atoms, 180 k-points, 8 steps) on 16 vCPUs (AMD EPYC).", "r²SCAN single point with band energies (4 atoms, 1,728 k-points, bands at 194 k-points, spin-polarised): 11 s on 16 vCPUs (AMD EPYC).", "Together these used 25 vCPU-minutes."]}}